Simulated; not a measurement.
{"fragment": "BN", "formula": "BN", "face": "Mo(321)", "about": "Part of a survey of atoms and small clusters of C, B, Si and P, some with N or O, which a precursor or co-reactant might leave in the thermal atomic layer deposition of Mo on itself. The slab was cut from the crystal at rev-vdW-DF2's lattice (a = 3.149 Å), and is 8.2 Å thick, with its lowest 45% of atoms held. It has narrow (110) terraces, between close-packed steps. In rev-vdW-DF2's tests of this slab with Cl, CO and an adatom, a finer k-mesh than the energies' moved an energy of adsorption by up to 0.02 eV (0.9%), a wider cell (where the site was the same) by 0.010 eV (0.5%), and more held layers by 0.007 eV (0.4%), where the percentages are of those energies' mean size.", "method": "Plane-wave PAW DFT. rev-vdW-DF2 made the structures and vibrations, from starts that learned potentials proposed, and r²SCAN+rVV10, optB88-vdW and RPBE are single points on those structures. optB88-vdW is close kin to rev-vdW-DF2, so their agreement shows little, and RPBE has no dispersion, so it binds large fragments too weakly. A star marks what is adsorbed. Each fragment is alone in its cell on a clean face, where a film that grows is crowded and rough. Energies are electronic, with no zero-point energy unless they say so. The slab is Mo66, with its lowest 30 atoms held, in a cell of 1.11 nm² by 22.5 Å, with a dipole correction. Its k-mesh is 2×2 shifted for structures and 3×3 for energies, which are extrapolated from a Gaussian smearing of 0.2 eV. Each energy had a search for lower electronic states. rev-vdW-DF2's also tested for a magnet, and the other methods have spin only where it found one. Free molecules and solids were relaxed in rev-vdW-DF2 too, in cells and meshes of their own, and each method has one cutoff for them and the slab. Atoms count as bonded within 1.22 times the sum of their covalent radii plus 0.1 Å, and hollows of different stacking aren't told apart. Wavenumbers are with the slab held still, so by the reduced mass the stretch of a bond to one of its atoms is too low, by up to about half where that atom is much the lighter.", "search": "The learned potential PET-MAD relaxed 40 starts, which were made by docking it at random sites. It then tried 16 changes to the lowest. Another learned potential relaxed 48 more starts. DFT relaxed 2 of the proposed structures.", "known_errors": ["Against 9 binding energies of H, O and small molecules on Ru, Rh and Ir, derived from measurements, the mean absolute error was 0.33 eV (29% of the mean size) in rev-vdW-DF2, 0.49 (43%) in r²SCAN+rVV10, 0.33 (29%) in optB88-vdW and 0.29 (25%) in RPBE. In rev-vdW-DF2, all of them were too strong. RPBE's error is mostly that of NH₃ and two alkanes, which it binds too weakly or not at all. In rev-vdW-DF2, 7 differences between them of over 0.2 eV (0.61 on average) were 25% off, and 100% had the right sign. So rev-vdW-DF2 missed our pass mark (0.2 eV and 25%, with differences under 50% off and 85% right in sign). Trends between faces are barely tested. No measured case had a halogen, a precursor or a large ligand, or was on Mo or a compound.", "No measured case had B, Si, P, a bare cluster or a C–C scission, and the error in an energy of formation grows with each atom.", "A random 75 early fragments were searched again, about three times as hard and from another seed. In rev-vdW-DF2 that found a state over 0.1 eV lower (3% of a mean formation energy) in 6 of them, by at most 0.8 eV. The larger ones among them had had about 50 to 65 starts on PET-MAD, where later ones have 112."], "formation_energy_eV": {"reaction": "BH3(g) + NH3(g) → BN* + 3 H2(g)", "rev-vdW-DF2": -2.85, "r²SCAN+rVV10": -2.93, "optB88-vdW": -2.73, "RPBE": -2.16, "range": "0.77 eV, 29% of their mean size (0.20 eV without RPBE)", "signs": "agree"}, "in_rev-vdW-DF2": {"bonded": "B to 4 Mo; N to 3 Mo", "bonds_to_the_slab_Å": {"B1–Mo(s)": [2.2, 2.27, 2.54, 2.57], "N2–Mo(s)": [2.05, 2.11, 2.29]}, "own_bonds_Å": {"B1–N2": 1.41}, "bader_charge_e": -1.33, "bader_charges_e": {"B1": 0.4, "N2": -1.73}, "work_function_eV": {"clean": 4.45, "with_it": 4.57}, "d_band_centre_of_the_bonded_atoms_when_clean_eV": -0.19, "largest_move_of_a_slab_atom_Å": 0.16, "wavenumbers_cm-1": "202 334 405 443 516 1157", "structure_Å": "B1 0.00 0.00 0.38; N2 -1.34 -0.30 0.67; Mo(s) -1.20 0.38 -1.51; Mo(s) 0.89 -1.54 -1.44; Mo(s) 1.73 0.89 -0.66; Mo(s) -1.11 -2.28 -0.01; Mo(s) -3.31 -0.36 0.07"}, "run_times": ["a search for a fragment's poses with the learned potential PET-MAD (68 atoms): 82 s on 16 vCPUs (AMD EPYC).", "relaxations with a learned potential, and not DFT (68 atoms): 5 s on one shared H100.", "rev-vdW-DF2 relaxation of a slab, 3 runs (66 to 68 atoms): 29 to 106 s each on 16 vCPUs (AMD EPYC, Intel Xeon).", "rev-vdW-DF2 single point on a slab, with a search for lower electronic states, 3 runs (66 to 68 atoms): 15 to 313 s each on 16 vCPUs (AMD EPYC).", "r²SCAN+rVV10 single point on a slab, with a search for lower electronic states, 2 runs (66 to 68 atoms): 109 to 273 s each on 16 vCPUs (AMD EPYC, Intel Xeon).", "optB88-vdW single point on a slab, with a search for lower electronic states, 2 runs (66 to 68 atoms): 31 to 69 s each on 16 vCPUs (AMD EPYC, Intel Xeon).", "RPBE single point on a slab, with a search for lower electronic states, 2 runs (66 to 68 atoms): 29 to 37 s each on 16 vCPUs (AMD EPYC).", "rev-vdW-DF2 force constants of an adsorbate by finite differences in the DFT code (68 atoms): 450 s on 16 vCPUs (Intel Xeon)."]}